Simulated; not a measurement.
{"material": "amorphous Ge₃₈Se₃₄S₂₈", "nominal_atomic_percent": {"Ge": 38.0, "S": 28.0, "Se": 34.0}, "how_its_cells_were_made": "A learned potential (a NEP) cooled 6 melts of about 100 atoms (starting temperature 1200 K) at 0.7 K/ps, under 0.3 GPa, and another, PET-MAD, annealed them. VASP, in r²SCAN+rVV10 without spin, then relaxed each glass's atoms and volume at 0 K. The melts were cooled under a load, which was chosen to bring six trial glasses near their measured densities. So fast a quench leaves more disorder than a real glass has, and the composition may really crystallise or unmix.", "cell": "Number 1 of 6. One cell's values scatter about the glass's.", "atoms_in_the_cell": {"Ge": 38, "S": 28, "Se": 34}, "structure": {"method": "A learned potential's quench, last relaxed in r²SCAN+rVV10 by our DFT code.", "cubic_cell_side_angstrom": 14.003, "positions_angstrom": {"Ge": [[9.66, 5.18, 5.42], [13.22, 4.66, 4.63], [9.75, 6.76, 11.59], [11.38, 1.23, 13.79], [6.55, 3.1, 1.22], [11.61, 4.96, 0.02], [6.46, 2.58, 8.03], [13.02, 12.14, 10.32], [13.51, 12.82, 2.02], [1.29, 2.06, 13.19], [10.65, 13.64, 3.12], [3.48, 1.12, 6.7], [2.33, 12.24, 8.16], [5.37, 9.9, 7.46], [6.28, 5.51, 9.97], [2.86, 9.14, 5.24], [3.33, 9.6, 1.5], [8.12, 13.2, 12.67], [5.16, 7.44, 13.64], [10.6, 11.11, 5.81], [6.65, 10.25, 0.84], [2.01, 8.14, 12.57], [0.11, 5.16, 12.94], [11.35, 7.15, 2.97], [8.5, 7.19, 0.76], [8.74, 0.06, 5.83], [11.55, 9.65, 10.62], [13.8, 2.11, 10.04], [12.29, 10.73, 3.01], [0.79, 2.17, 6.07], [9.3, 12.36, 10.63], [5.44, 4.09, 5.17], [4.8, 0.89, 13.73], [2.49, 8.66, 8.96], [5.02, 7.38, 7.2], [12.29, 4.21, 7.81], [7.49, 11.22, 7.42], [3.79, 1.77, 2.93]], "S": [[10.63, 13.14, 6.66], [9.38, 10.15, 10.59], [11.31, 13.2, 0.93], [3.52, 6.74, 8.74], [13.25, 1.02, 12.51], [4.89, 11.15, 1.91], [1.0, 8.57, 10.6], [3.76, 6.82, 12.05], [9.95, 5.74, 1.79], [0.68, 3.07, 4.05], [2.47, 10.14, 13.51], [7.21, 12.45, 5.55], [10.36, 7.33, 4.92], [12.6, 10.9, 12.16], [6.62, 5.94, 7.54], [0.52, 7.25, 13.89], [12.57, 10.53, 8.82], [12.95, 4.32, 9.89], [5.13, 3.0, 13.29], [5.7, 0.73, 1.78], [8.98, 0.93, 3.71], [6.06, 9.35, 12.91], [9.67, 8.27, 13.27], [2.48, 3.06, 7.25], [1.67, 0.12, 5.75], [4.1, 7.53, 1.58], [13.69, 5.5, 6.63], [12.67, 0.04, 3.83]], "Se": [[9.08, 1.36, 13.09], [11.21, 13.73, 10.19], [4.05, 10.44, 9.43], [8.67, 1.86, 7.33], [9.89, 11.35, 3.49], [6.87, 5.78, 13.72], [1.21, 9.12, 6.99], [9.21, 9.64, 7.01], [1.21, 3.83, 0.7], [4.21, 13.89, 8.52], [11.88, 7.34, 10.66], [7.67, 4.66, 4.2], [8.16, 7.14, 9.97], [4.7, 4.13, 2.72], [5.19, 1.37, 5.05], [11.8, 8.96, 1.54], [11.12, 3.63, 4.4], [9.91, 4.54, 12.35], [4.35, 10.93, 5.59], [12.69, 10.17, 5.31], [10.08, 5.09, 7.76], [12.68, 1.92, 7.12], [7.45, 12.77, 9.2], [7.58, 8.65, 2.37], [1.15, 13.09, 10.25], [11.54, 2.89, 1.37], [2.53, 0.14, 13.88], [1.67, 9.7, 3.23], [13.55, 6.31, 3.0], [7.56, 3.35, 9.95], [4.08, 7.11, 5.03], [8.4, 11.81, 0.6], [1.9, 2.97, 11.13], [5.8, 13.4, 12.14]]}}, "density": {"method": "The volume that VASP's r²SCAN+rVV10 gave after the learned potential's quench.", "known_error": "It was about 4% under the measured density in 32 chalcogenide glasses and films.", "g_per_cm3": 3.84}, "thermal_conductivity": {"method": "Calculated by the harmonic theory of Allen and Feldman, in r²SCAN+rVV10 without spin, by our plane-wave PAW DFT code. That relaxed the cell's atoms again at its volume, to 0.003 eV/Å, and found its force constants by perturbation theory, at 300 eV and Γ. They were interpolated to 4×4×4 wavevectors, with the long-ranged forces of the Born charges. A mode's diffusivity sums its couplings to the others by the heat flux, and we gave that sum's delta function a Gaussian's standard deviation of 0.5 meV, which is four spacings of the lower half of the modes. The modes have Bose–Einstein statistics, and the structure is frozen at every temperature. Anharmonicity, the long free paths of sound waves, any electrons' heat and a film's interfaces are left out.", "known_error": "It usually reads low, and it failed its check on changes. For about 35 chalcogenide glasses and films at room temperature, it gave a median of about 0.75 of the measured value, and 0.6 to 1.15 for eight in ten. Most bulk selenides read about 0.7, as did Ge₂Sb₂Te₅, the best-measured film, while one laboratory's films and two Te-rich glasses mostly read high. It followed the changes among bulk Ge–Ga–Se glasses, but among like tellurides it did worse than assuming none. Other temperatures are unchecked, and many such glasses soften or crystallise below 600 K.", "at_300_k_w_per_m_k": 0.175, "along_x_y_and_z_at_300_k_w_per_m_k": [0.163, 0.156, 0.205], "by_temperature_w_per_m_k": {"100 K": 0.151, "150 K": 0.164, "200 K": 0.17, "250 K": 0.173, "300 K": 0.175, "400 K": 0.177, "500 K": 0.178, "600 K": 0.178}}, "dielectric_response": {"method": "Perturbation theory in r²SCAN+rVV10 by our DFT code, on one shifted k-point, with the ions' part from the harmonic modes at Γ. One soft mode can dominate that part in a cell.", "known_error": "These weren't checked against measurements, and defect levels in a quenched cell's gap can inflate them. In 99 chalcogenide cells the electronic constant was a median 6% above that of a method in VASP, and the static one 9%.", "electronic_dielectric_constant": 6.66, "static_dielectric_constant": 10.0, "mean_born_charges_e": {"Ge": 2.38, "S": -1.57, "Se": -1.37}}, "run_times": ["r²SCAN+rVV10 relaxation, perturbation theory with a field and Allen–Feldman sums in our DFT code (100 atoms): 760 s on 16 vCPUs (AMD EPYC)."]}